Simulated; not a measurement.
{"formula": "SbH", "space_group": "C2/m", "property": "Bader charges", "method": {"name": "r²SCAN+rVV10, with Bader's analysis of the density", "program": "our DFT code", "known_error": "In our tests on over 100 crystals, our DFT code's and VASP's mean charges of an element differed by 0.01 e in the median, and by about 0.3 e at most, in perchlorates, where our DFT code's match a calculation with all the electrons."}, "notes": ["A Bader charge is not an oxidation state: in a salt it's usually smaller, and in an alloy it also counts how the atoms share the space.", "Our own script averages the atoms' charges, and gives any maximum of the density on a bond between two like atoms of a non-metal or metalloid to those atoms.", "The values leave out spin–orbit coupling.", "The remaining notes are on the crystal's structure and ground state.", "The gap in r²SCAN+rVV10 is typically 20 to 30% too narrow, by our tests.", "With spin–orbit coupling a gap in r²SCAN+rVV10 is usually too narrow, so it needn't be nearer the real one than the gap without."], "structure": {"cell": {"a": 7.058, "b": 4.076, "c": 7.769, "beta": 106.09}, "sites": [["Sb", "4i", 0.1999, 0, 0.1085], ["H", "4i", 0.0359, 0, 0.4726]], "relaxed_in": "r²SCAN+rVV10", "starting_structure": "a calculated one from the Alexandria database"}, "values": {"mean_charges_e": {"Sb": 0.01, "H": -0.01}, "mean_basin_volumes_Å3": {"Sb": 39.5, "H": 10.3}}, "ground_state": {"method": "r²SCAN+rVV10", "program": "our DFT code", "energy_above_hull_meV_per_atom": 72, "magnetic_order": "none"}, "notes_on_the_results": {"notes": ["The basins leave out 7% of the cell, where the density is under 0.001 electrons per bohr³."]}, "run_times": {"this_property": ["Our DFT code, r²SCAN+rVV10 single point with Bader charges (4 atoms, 405 k-points): 17 s on 4 vCPUs (Intel Xeon)."]}}